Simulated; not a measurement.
{"formula": "NaLi2TaO4", "space_group": "I-42m", "property": "orbital make-up of the electronic states", "method": {"name": "r²SCAN, with Löwdin's projections of the states", "program": "our DFT code", "known_error": "In our tests on 61 crystals, our DFT code and VASP agreed within 0.05 eV on a centre and 1 point on a share nine times in ten, but another choice of orbitals often changes a share by 10 to 60% of itself, and typically moves a centre by 0.1 eV, or by 0.3 for an early metal's d and 0.7 for a metal's p."}, "notes": ["Our DFT code projects the states on free atoms' orbitals, made orthogonal by Löwdin's method, and our own script averages over energy, so counts and shares are approximate.", "A shell's centre is the mean energy of the middle 80% of its filled states, over all its element's atoms, and its marks are the means around their 10% and 90% points. Its count includes its share of the bonds, so a formally empty shell has one too.", "What a shell has below the lowest energy that is counted, as in the 2s bands of N, O and F, is left out, so its count can be short.", "Energies are from the valence-band top, and states are counted down to −12 eV. A shell may have gaps between its marks, so its centre is a mean and needn't be a level. Weight in a distant band can pull a mark far out, and the centre too.", "The shares of the highest filled and the lowest empty state are means over any states that are degenerate with them. Those within 0.3 eV can differ, since a flatter band nearby can outweigh that state.", "These states are calculated without spin–orbit coupling, which would split Ta 5d.", "The remaining notes are on the crystal's structure and ground state.", "In a wide-gap oxide of Ti, V, Nb, Ta, Mo or W, the gap in r²SCAN is typically 0 to 15% below the measured edge of absorption, by our tests."], "caution": "Some of these results are doubtful; see the notes after them.", "values": {"filled_shells": {"Ta 5d": {"electrons_per_atom": 2.5, "centre_eV": -2.55, "lower_mark_eV": -3.1, "upper_mark_eV": -1.5}, "O 2p": {"electrons_per_atom": 5.0, "centre_eV": -1.4, "lower_mark_eV": -2.9, "upper_mark_eV": -0.3}}, "shares_within_0.3_eV_of_the_valence_band_top_percent": {"O 2p": 97, "the rest": 2}, "shares_within_0.3_eV_of_the_conduction_band_bottom_percent": {"Ta 5d": 9, "O 2p": 1, "the rest": 90}, "shares_of_the_highest_filled_state_percent": {"O 2p": 96, "the rest": 3}, "shares_of_the_lowest_empty_state_percent": {"Ta 5d": 1, "the rest": 99}}, "structure": {"cell": {"a": 5.167, "c": 7.121}, "sites": [["Na", "2a", 0, 0, 0], ["Li", "4d", 0, 0.5, 0.25], ["Ta", "2b", 0, 0, 0.5], ["O", "8i", 0.2114, 0.2114, 0.3552]], "relaxed_in": "r²SCAN", "starting_structure": "a calculated one from the Alexandria database"}, "ground_state": {"method": "r²SCAN", "program": "our DFT code", "energy_above_hull_meV_per_atom": 69, "magnetic_order": "none"}, "notes_on_the_results": {"notes": ["The rest of the states lies in shells that aren't named, such as most elements' outer s, or in no orbital, as between the atoms. At the conduction-band bottom it is so large that the named shells are a poor description. Most metals' empty p shells aren't projected on, so their neighbours' counts and shares take in part of that weight."]}, "run_times": {"this_property": ["Our DFT code, r²SCAN single point with density of states (8 atoms, 7×7×7 k-mesh, 15×15×15 k-mesh for the density of states): 14 s on 16 vCPUs (Intel Xeon)."]}}